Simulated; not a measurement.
{"formula": "Y2ScZrP4", "space_group": "P2/m", "property": "orbital make-up of the electronic states", "method": {"name": "r²SCAN, with Löwdin's projections of the states", "program": "our DFT code", "known_error": "In our tests on 61 crystals, our DFT code and VASP agreed within 0.05 eV on a centre and 1 point on a share nine times in ten, but another choice of orbitals often changes a share by 10 to 60% of itself, and typically moves a centre by 0.1 eV, or by 0.3 for an early metal's d and 0.7 for a metal's p."}, "notes": ["Our DFT code projects the states on free atoms' orbitals, made orthogonal by Löwdin's method, and our own script averages over energy, so counts and shares are approximate.", "A shell's centre is the mean energy of the middle 80% of its filled states, over all its element's atoms, and its marks are the means around their 10% and 90% points. Its count includes its share of the bonds, so a formally empty shell has one too.", "Energies are from the Fermi level, and states are counted down to −17 eV. A shell may have gaps between its marks, so its centre is a mean and needn't be a level. Weight in a distant band can pull a mark far out, and the centre too.", "Densities of states are of both spins, and are converged to about 5%, except beside narrow peaks and in dips. Those at the Fermi level are averaged over about 0.1 eV, so beside a steep edge they take in its tail.", "The rest of the states lies in shells that aren't named, such as most elements' outer s, or in no orbital, as between the atoms. Most metals' empty p shells aren't projected on, so their neighbours' counts and shares take in part of that weight.", "The d shells of Y and Sc are wide enough to take in part of the neighbours' states, so their weight in the filled states and at the Fermi level can be too high."], "values": {"filled_shells": {"Y 4d": {"electrons_per_atom": 2.1, "centre_eV": null, "lower_mark_eV": null, "upper_mark_eV": -1.4}, "Sc 3d": {"electrons_per_atom": 1.8, "centre_eV": null, "lower_mark_eV": null, "upper_mark_eV": -1.3}, "Zr 4d": {"electrons_per_atom": 2.9, "centre_eV": null, "lower_mark_eV": null, "upper_mark_eV": -1.2}, "P 3p": {"electrons_per_atom": 4.0, "centre_eV": -3.18, "lower_mark_eV": -4.6, "upper_mark_eV": -1.9}}, "states_at_the_fermi_level_per_eV_per_atom": 0.2, "mean_states_per_eV_per_atom_in_ranges_from_the_fermi_level": {"−1.5 to 0 eV": 0.13, "−0.3 to 0 eV": 0.18, "0 to 0.3 eV": 0.28, "0 to 1.5 eV": 0.41}, "shares_at_the_fermi_level_percent": {"Zr 4d": 31, "Y 4d": 28, "P 3p": 20, "Sc 3d": 15, "the rest": 6}, "states_at_the_fermi_level_per_eV_per_atom_of_its_element": {"Y 4d": 0.23, "Sc 3d": 0.25, "Zr 4d": 0.5, "P 3p": 0.08}}, "structure": {"cell": {"a": 6.707, "b": 3.871, "c": 6.721, "beta": 109.34}, "sites": [["Y", "1a", 0, 0, 0], ["Y", "1e", 0.5, 0.5, 0], ["Sc", "1f", 0, 0.5, 0.5], ["Zr", "1g", 0.5, 0, 0.5], ["P", "2m", 0.2454, 0, 0.734], ["P", "2n", 0.2556, 0.5, 0.2657]], "relaxed_in": "r²SCAN", "starting_structure": "a calculated one from the Alexandria database"}, "ground_state": {"method": "r²SCAN", "program": "our DFT code", "energy_above_hull_meV_per_atom": 8, "magnetic_order": "none"}, "notes_on_the_results": {"notes": ["Part of Y 4d lies far down, among the s bands, which pull its lower mark down to −9.8 eV, and can pull its centre too, which comes out at −3.64 eV, so neither is given as a value.", "Part of Sc 3d lies far down, among the s bands, which pull its lower mark down to −7.7 eV, and can pull its centre too, which comes out at −2.98 eV, so neither is given as a value.", "Part of Zr 4d lies far down, among the s bands, which pull its lower mark down to −8.2 eV, and can pull its centre too, which comes out at −3.44 eV, so neither is given as a value.", "Within 1.5 eV of the Fermi level the density of states, per eV and atom and averaged over about 0.1 eV, is highest (0.53) at the upper end of that range. Within 1.5 eV of the Fermi level it is lowest (0.096) at −0.90 eV."]}, "run_times": {"this_property": ["Our DFT code, r²SCAN single point with density of states (8 atoms, 324 k-points, 2,057-point k-mesh for the density of states): 22 s on 16 vCPUs (AMD EPYC)."]}}